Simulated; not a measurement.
{"formula": "LuH2", "space_group": "Fm-3m", "property": "sound speeds, the Debye temperature, and rough estimates of the thermal conductivity", "method": {"name": "Christoffel's equation for sound, starting from the crystal as relaxed in vdW-DF3-opt2", "program": "VASP 6.6.1", "run_in": "vdW-DF3-opt2", "by_quantity": ["Debye temperature, longitudinal speed of sound, transverse speed of sound: vdW-DF3-opt2, from the elastic constants"], "in_general": "The elastic constants, from strained cells in the ground state's own method, give the speeds and the Debye temperature. Cahill's model gives the conductivity of a glass, and Slack's formula a rough one for the crystal, with no scattering calculated and the anharmonicity guessed from Poisson's ratio. In our test on 51 measured crystals, with r²SCAN's elastic constants, Slack's was typically off by a factor of 2.6, either way. The ground state's own program gives the stresses. Our own scripts fit the elastic constants to them, and apply the published formulas."}, "values": {"longitudinal_sound_speed_of_a_polycrystal_in_km/s": 4.32, "shear_sound_speed_of_a_polycrystal_in_km/s": 2.54, "Debye_mean_of_the_sound_speeds_in_km/s": 2.79, "highest_sound_speed_in_any_direction_in_km/s": 4.6, "lowest_sound_speed_in_any_direction_in_km/s": 2.09, "acoustic_impedance_of_a_polycrystal_in_MRayl": 40.9, "Debye_temperature_from_the_elastic_constants_in_K": 381, "least_lattice_thermal_conductivity_at_300_K_by_Cahill's_model_in_W/(m_K)": 1.0, "lattice_thermal_conductivity_at_300_K_by_Slack's_formula_in_W/(m_K)": null}, "structure": {"cell": {"a": 4.988}, "sites": [["Lu", "4a", 0, 0, 0], ["H", "8c", 0.25, 0.25, 0.25]], "relaxed_in": "vdW-DF3-opt2", "starting_structure": "a measured one from the Crystallography Open Database"}, "notes_on_the_results": {"notes": ["Sound, from the elastic constants by VASP's vdW-DF3-opt2: in a polycrystal 4.32 km/s lengthwise and 2.54 in shear, from a bulk modulus of 95.3 GPa, a shear modulus of 61.0 GPa and a density of 9.47 g/cm³. Its acoustic impedance is 40.9 MRayl.", "The three waves' speeds in km/s are 3.98, 2.89 and 2.89 along a. Over all directions they range from 2.09 to 4.60.", "Debye temperature: 381 K, from a mean speed of 2.79 km/s, which is over the single crystal's directions and weights the slowest waves most.", "Cahill's model gives 1.00 W/(m K) at 300 K for the conductivity that its lattice would have as a glass, which is roughly the least that it could have.", "In vdW-DF3-opt2 it is a metal, whose electrons carry and scatter heat, so Slack's estimate is left out."]}, "run_times": {"this_calculation": ["The learned potential PET-OMat, finite-difference Hessian to precondition DFT's relaxation, 2 runs (3 atoms): 6 to 7 s each on 4 vCPUs (Intel Xeon).", "VASP, vdW-DF3-opt2 relaxation in a fixed cell for the elastic constants, 2 runs (3 atoms, 21×21×21 k-mesh, 2 steps): 2.4 to 3.1 min each on 16 vCPUs.", "Together these used 90 vCPU-minutes."]}}